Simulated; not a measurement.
{"formula": "Te", "space_group": "R-3m", "property": "spin–orbit splittings at the band edges", "method": {"name": "r²SCAN with spin–orbit coupling", "program": "dft", "known_error": "In our tests on 11 semiconductors with no atom heavier than tellurium, r²SCAN's split-off energies were typically 5% under the measured ones (in Carrier and Wei, arXiv:cond-mat/0403409), while its gaps are usually too narrow, and its spin splittings have had only one test against measurement (Sakano et al., arXiv:1205.3005)."}, "notes": ["The bands, and so the gap, were made self-consistent with spin–orbit coupling, with no atom moved.", "The crystal has an inversion, which with time reversal keeps every level twofold, so no band's spins are split.", "Coordinates of k are in the reciprocal axes of the conventional cell.", "The remaining notes are on the crystal's structure and ground state.", "The ground state's two gaps alone don't show whether spin–orbit coupling has inverted the bands.", "With spin–orbit coupling a gap in r²SCAN+rVV10 is usually too narrow, unless the bands are inverted, so it needn't be nearer the real one than the gap without."], "caution": "Some of these results are doubtful; see the notes after them.", "values": {"r²SCAN_gap_without_the_coupling_eV": 0.34, "r²SCAN_gap_with_the_coupling_eV": 0.07, "valence_top_at": "zone-boundary point k = (0, 0, 1.5)", "conduction_bottom_at": "zone-boundary point k = (0, 0, 1.5)", "valence_spin_splitting_meV": 0, "valence_spin_splitting_coefficient_α_eV_Å": 0, "conduction_spin_splitting_meV": 0, "conduction_spin_splitting_coefficient_α_eV_Å": 0}, "measured": ["Measured on Te (P3121): band gap 0.33 eV.", "Measured on Te (hexagonal): band gap 0.32 eV (300 K, direct)."], "structure": {"cell": {"a": 4.192, "c": 20.224}, "sites": [["Te", "3a", 0, 0, 0], ["Te", "6c", 0, 0, 0.2428]], "relaxed_in": "r²SCAN+rVV10", "starting_structure": "a calculated one from the Open Quantum Materials Database"}, "ground_state": {"method": "r²SCAN+rVV10", "program": "dft", "energy_above_hull_meV_per_atom": 88, "magnetic_order": "none"}, "notes_on_the_results": {"notes": ["In so narrow a gap the coupling may have inverted the bands, which this calculation doesn't check.", "Without the coupling, neither edge is a threefold level that lies clear of the other bands, so no split-off energy is given.", "The remaining notes are on the crystal's structure and ground state.", "The crystal lies 88 meV per atom above another structure of this formula, a measured one (COD 9008580) in space group P3_221, whose strongest bonds, judged by their lengths, form chains.", "In r²SCAN+rVV10, a gap as narrow as this crystal's is often half the real one, or less."]}, "run_times": {"this_property": ["r²SCAN single point, 2 runs (3 atoms): 4 s (108 k-points) and 6 s (392 k-points) on 4 vCPUs (Intel Xeon).", "r²SCAN single point with band energies, 4 runs (3 atoms, 256 k-points): from 6 s (bands at 19 k-points) to 14 s (bands at 46 k-points) on 4 vCPUs, summing to 34 s.", "r²SCAN+SOC single point with band energies (3 atoms, 196 k-points, with a search for the band edges over many further k-points): 4 s on 16 vCPUs (AMD EPYC).", "Together these used 4.0 vCPU-minutes."]}}